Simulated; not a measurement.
{"property": "core-level binding energies and their shifts (XPS)", "surface": "α-cristobalite SiO₂(101) with 4.9 single silanols per nm²", "species": "What this step leaves on the surface.", "step": "Oxidant's insertion, on α-cristobalite SiO₂(101) with 4.9 single silanols per nm²: first GaMe₃ binds at O–H and loses Me as CH₄; and in this step O₃ enters the grafted atom's bond to Me", "equation": "O–GaMe₂* + O₃ → O–GaMe(OOOMe)*", "notation": "A star marks what is bound to the surface. The atoms before a grafted atom count the surface's hydrogens that its ligands have taken, and it may be bonded to more. Me is methyl.", "molecules": ["GaMe₃, trimethylgallium (TMGa)", "O₃, ozone"], "structure_from": "r²SCAN+rVV10 in our DFT code relaxed it, after a search with a learned potential. In that functional the step's energy is -3.12 eV, where a negative one is downhill. That doesn't show that the step occurs, and the product may have lower forms.", "series": ["Core levels after a step on several surfaces: first GaMe₃ binds at X–H and loses Me as CH₄; and in this step O₃ enters the grafted atom's bond to Me, changing the surface", "Core levels after a step on α-cristobalite SiO₂(101) with 4.9 single silanols per nm²: first MMe₃ binds at O–H and loses Me as CH₄; and in this step O₃ enters the grafted atom's bond to Me, changing the central atom M", "Core levels after a step on α-cristobalite SiO₂(101) with 4.9 single silanols per nm²: first GaL₃ binds at O–H and loses L as HL; and in this step O₃ enters the grafted atom's bond to L, changing the ligand L"], "slab": "The slab was cut from the bulk crystal, with two sheets of tetrahedra. Its lowest layers are held at the bulk's places, and their cut bonds are capped with H. Its top was annealed with the learned potential PET-MAD-S 1.6, and r²SCAN+rVV10 then chose among several forms. Here its cell has 67 O, 32 Si, 21 H, Ga and 2 C in all, on 1.63 nm², which makes 0.61 of the added species per nm².", "definition": "A binding energy is the energy that takes one electron out of that atom's core shell, with the other electrons relaxed and the nuclei held, as in the main line of an X-ray photoelectron spectrum (XPS). It counts from the clean face's vacuum level, with the substrate's own lines held where they are on the clean face, as spectra are aligned in practice. A measured spectrum counts from the sample's Fermi level, and so lies several eV lower, so it's the distances between the lines here, the substrate's included, that compare with one. A shift is this line less the other, so that a positive one is a higher binding energy. Its initial-state part is the change in the depth of the shell's Kohn–Sham level without a hole, and its final-state part is the rest, which is negative where the hole is better screened. Satellites, multiplets and vibrations are left out.", "method": "Plane-wave PAW DFT in VASP 6.6.1, in r²SCAN, HSE06 and PBEsol, all on that one structure, with a cutoff of 450 eV, real-space projectors, Gaussian smearing of 0.05 eV, the Γ point, and the Coulomb kernel cut off across the vacuum. The PAW files are O, Si_GW, H, Ga_d and C. Each energy is the difference of two self-consistent total energies, with and without the hole (ΔSCF). The hole is spherical and has no spin, and the rest of the core is frozen. The runs have no spin. The electron leaves the slab. Our own classical correction turns the thin slab, with a hole in every cell, into a thick solid with one hole. It treats the hole as a charge in a layered dielectric (after Komsa and Pasquarello, Phys. Rev. Lett. 110, 095505, 2013), whose permittivity is the slab's own answer to a field in r²SCAN. With a hole the bands' fillings are held, with few or no empty bands, so VASP's warnings of too few bands and of their order are expected. The energy is minimised until a step gains under 3 meV, or for at most 16 steps (twice, if those still gain over 30), in PBEsol from the ground state's orbitals, and then in each other functional from the last one's. That aims at the state which grows out of the ground state, though where the hole pulls an empty level down, electrons can drift into it. Charges are Bader's, from critic2, and count the hole's own. They're only a rough guide to a shift, since a hole makes its atom's basin swell, and the border between two atoms of one element moves easily. So a species' gain of Bader electrons overstates what the hole draws from the slab, most of all where its atom is bonded to the surface. A bond here is a distance within about 0.4 Å of the sum of two covalent radii.", "scale": "The calculation gives only differences, so each functional is made to match one measured line of each element, which no shift depends on: Ga 2p3/2 at 1116.4 eV from the Fermi level in gallium (as given by the X-Ray Data Booklet), with HSE06 made to match r²SCAN on GaMe3 gas instead; O 1s at 539.9 eV in H2O gas (as given by Ozaki et al., 2016); C 1s at 290.84 eV in CH4 gas (as given by Wang and Chong, 2025); Si 2p3/2 at 107.1 eV in SiH4 gas (our estimate from the 107.3 eV that Ozaki et al., 2016 give for Si 2p, which we take for the doublet's centre). ", "known_errors": "Our lab check was on OH, water and small molecules on oxides, half of them on TiO₂. r²SCAN missed 14 measured shifts between two lines of one element in one sample by 0.30 eV on average, or 11% of their mean size (HSE06 by 0.31 eV and PBEsol by 0.29 eV), and by 1.1 at most, and had the right sign in 14 of the 14 of 0.2 eV or more. It missed 4 distances between lines of unlike elements by 0.34 eV on average, or 0.16% (HSE06 by 0.26 eV and PBEsol by 0.53 eV), and by 0.5 at most. That met our own marks. It had no case like this one, with such a species on this sort of substrate, so these values' errors may be larger. The scale of Ga is set in a metallic crystal, and carries over to other materials less well. On such scales r²SCAN's binding energies of gases were off from measurements by -0.1 to +0.1 eV for Sn, -1.2 to -0.3 eV for Ti, -1.1 to -0.3 eV for Cr, +0.3 to +0.4 eV for Fe and +0.2 to +0.9 eV for Co (at most 0.3%), and no other element was tested. A distance between such a line and another element's has that error too, and shifts between like compounds should be surer. On the molecules by which we chose the PAW files, r²SCAN's shifts differed on average from those of all-electron PySCF, whose whole core relaxes, by 0.04 eV for Ga (2%; 4 molecules; 0.29 eV in the final-state part alone), 0.03 eV for O (2%; 8 molecules; 0.05 eV in the final-state part alone), 0.05 eV for C (1%; 10 molecules; 0.03 eV in the final-state part alone) and 0.18 eV for Si (7%; 6 molecules; 0.11 eV in the final-state part alone). In tests on a few insulators and semiconductors, a line moved by 0.03 eV on average and 0.16 at most with the holes twice as far apart, at the same coverage (21 holes, in PBEsol); by 0.03 eV on average and 0.10 at most with a thicker slab (9 holes, in PBEsol); by 0.01 eV on average and 0.08 at most with a finer k-mesh (15 holes, in PBEsol); by 0.03 eV on average and 0.13 at most with a cutoff of 600 eV and exact projectors (9 holes, in r²SCAN). Between our thin slabs of one compound, the distance of the substrate's own lines from each other varies by up to about 0.4 eV (0.7 in SrTiO₃). No shift of a surface species from a free molecule was checked against measurements, and such a one also has the error of the face's vacuum level. The lines are for this coverage, and include the field of the species in the other cells. In three PBEsol tests outside metals, a quarter of the coverage moved a line by 0.14 to 0.37 eV, or 14 to 27% of the species' change to the vacuum level. A line also depends on its structure: bonds 0.02 Å shorter moved one molecule's Hf 4f by 0.22 eV.", "substrate": {"about": "Its own lines are of a hole on one atom near the clean slab's middle, which is only 4 Å under its outermost atoms, moved by their initial-state shifts to the mean of that element's atoms there.", "binding_energy_eV": {"Si 2p3/2": {"r²SCAN": 108.64, "HSE06": 108.69, "PBEsol": 108.4}, "O 1s": {"r²SCAN": 537.97, "HSE06": 537.95, "PBEsol": 537.94}}, "electronic_permittivity_in_the_slab's_middle_in_r²SCAN": 2.2, "change_of_the_vacuum_level_from_the_clean_face's_in_r²SCAN_eV": 0.01}, "lines": [{"line": "Ga 2p3/2", "atom": "Ga1", "which_is": "Ga in C2H6GaO3, bonded to O and C, and to 2 O of the surface", "atoms_like_it_with_itself": 1, "bond_lengths_ang": {"O": [1.85], "C": [1.92], "surface O": [1.81, 2.12]}, "height_over_the_clean_face's_outermost_heavy_atom_ang": 1.0, "binding_energy_eV": {"r²SCAN": 1123.49, "HSE06": 1123.6, "PBEsol": 1123.31}, "shifts": [{"from": "free GaMe3's Ga bonded to 3 C", "eV": {"r²SCAN": 0.34, "HSE06": 0.44, "PBEsol": 0.23}, "initial-state_part_in_r²SCAN_eV": 0.69, "final-state_part_in_r²SCAN_eV": -0.35}], "in_r²SCAN": {"bader_charge_without_and_with_the_hole_e": [1.68, 2.04], "species'_gain_of_bader_electrons_with_the_hole": 0.24, "correction_for_the_hole's_images_already_included_eV": 2.17}}, {"line": "O 1s", "atom": "O2", "which_is": "O in C2H6GaO3, bonded to O and Ga", "atoms_like_it_with_itself": 1, "bond_lengths_ang": {"O": [1.44], "Ga": [1.85]}, "hydrogen_bonds": ["accepted from O, 1.64 Å from the H"], "height_over_the_clean_face's_outermost_heavy_atom_ang": 1.2, "binding_energy_eV": {"r²SCAN": 537.77, "HSE06": 537.87, "PBEsol": 537.83}, "shifts": [{"from": "the substrate's own line", "eV": {"r²SCAN": -0.2, "HSE06": -0.08, "PBEsol": -0.11}, "initial-state_part_in_r²SCAN_eV": 0.6, "final-state_part_in_r²SCAN_eV": -0.8}, {"from": "free O3's O bonded to O", "eV": {"r²SCAN": -3.98, "HSE06": -3.88, "PBEsol": -3.94}, "initial-state_part_in_r²SCAN_eV": -1.98, "final-state_part_in_r²SCAN_eV": -2.0}], "in_r²SCAN": {"bader_charge_without_and_with_the_hole_e": [-0.66, -0.37], "species'_gain_of_bader_electrons_with_the_hole": 0.15, "correction_for_the_hole's_images_already_included_eV": 2.2}}, {"line": "C 1s", "atom": "C3", "which_is": "C in C2H6GaO3, bonded to 3 H and O", "atoms_like_it_with_itself": 1, "bond_lengths_ang": {"H": [1.09, 1.09, 1.09], "O": [1.42]}, "height_over_the_clean_face's_outermost_heavy_atom_ang": 1.2, "binding_energy_eV": {"r²SCAN": 291.53, "HSE06": 291.58, "PBEsol": 291.44}, "shifts": [{"from": "free GaMe3's C bonded to 3 H and Ga", "eV": {"r²SCAN": 1.95, "HSE06": 1.98, "PBEsol": 1.77}, "initial-state_part_in_r²SCAN_eV": 2.12, "final-state_part_in_r²SCAN_eV": -0.17}], "in_r²SCAN": {"bader_charge_without_and_with_the_hole_e": [0.44, -0.61], "species'_gain_of_bader_electrons_with_the_hole": 0.07, "correction_for_the_hole's_images_already_included_eV": 2.19}}, {"line": "O 1s", "atom": "O4", "which_is": "O in C2H6GaO3, bonded to C and O", "atoms_like_it_with_itself": 1, "bond_lengths_ang": {"C": [1.42], "O": [1.43]}, "height_over_the_clean_face's_outermost_heavy_atom_ang": 1.8, "binding_energy_eV": {"r²SCAN": 538.99, "HSE06": 539.07, "PBEsol": 539.03}, "shifts": [{"from": "the substrate's own line", "eV": {"r²SCAN": 1.01, "HSE06": 1.12, "PBEsol": 1.09}, "initial-state_part_in_r²SCAN_eV": 1.3, "final-state_part_in_r²SCAN_eV": -0.29}, {"from": "free O3's O bonded to O", "eV": {"r²SCAN": -2.76, "HSE06": -2.68, "PBEsol": -2.75}, "initial-state_part_in_r²SCAN_eV": -1.28, "final-state_part_in_r²SCAN_eV": -1.48}], "in_r²SCAN": {"bader_charge_without_and_with_the_hole_e": [-0.56, -0.31], "species'_gain_of_bader_electrons_with_the_hole": 0.11, "correction_for_the_hole's_images_already_included_eV": 2.21}}, {"line": "O 1s", "atom": "O5", "which_is": "O in C2H6GaO3, bonded to 2 O", "atoms_like_it_with_itself": 1, "bond_lengths_ang": {"O": [1.43, 1.44]}, "height_over_the_clean_face's_outermost_heavy_atom_ang": 2.3, "doubt": "Its energy was slow to settle, probably as electrons drifted into a level that the hole pulls down. So every functional's value may include some or all of that transfer, and a measured line may be split, or lie higher. ", "binding_energy_eV": {"r²SCAN": 540.09, "HSE06": 540.2, "PBEsol": 540.14}, "shifts": [{"from": "the substrate's own line", "eV": {"r²SCAN": 2.12, "HSE06": 2.25, "PBEsol": 2.2}, "initial-state_part_in_r²SCAN_eV": 2.49, "final-state_part_in_r²SCAN_eV": -0.37}, {"from": "free O3's O bonded to 2 O", "eV": {"r²SCAN": -7.21, "HSE06": -7.32, "PBEsol": -7.11}, "initial-state_part_in_r²SCAN_eV": -5.1, "final-state_part_in_r²SCAN_eV": -2.11}], "in_r²SCAN": {"bader_charge_without_and_with_the_hole_e": [-0.07, 0.02], "species'_gain_of_bader_electrons_with_the_hole": 0.15, "correction_for_the_hole's_images_already_included_eV": 2.21}}, {"line": "C 1s", "atom": "C6", "which_is": "C in C2H6GaO3, bonded to 3 H and Ga", "atoms_like_it_with_itself": 1, "bond_lengths_ang": {"H": [1.09, 1.09, 1.09], "Ga": [1.92]}, "height_over_the_clean_face's_outermost_heavy_atom_ang": 2.3, "binding_energy_eV": {"r²SCAN": 289.82, "HSE06": 289.85, "PBEsol": 289.88}, "shifts": [{"from": "free GaMe3's C bonded to 3 H and Ga", "eV": {"r²SCAN": 0.24, "HSE06": 0.26, "PBEsol": 0.2}, "initial-state_part_in_r²SCAN_eV": 0.81, "final-state_part_in_r²SCAN_eV": -0.57}], "in_r²SCAN": {"bader_charge_without_and_with_the_hole_e": [-0.47, -1.23], "species'_gain_of_bader_electrons_with_the_hole": 0.14, "correction_for_the_hole's_images_already_included_eV": 2.27}}, {"line": "O 1s", "atom": "O7", "which_is": "surface O bonded to H and Si, and to Ga of the species", "atoms_like_it_with_itself": 1, "bond_lengths_ang": {"H": [0.97], "Si": [1.67], "species Ga": [2.12]}, "hydrogen_bonds": ["donated to O, 2.25 Å from the H"], "height_over_the_clean_face's_outermost_heavy_atom_ang": -0.1, "binding_energy_eV": {"r²SCAN": 539.43, "HSE06": 539.44, "PBEsol": 539.31}, "shifts": [{"from": "the substrate's own line", "eV": {"r²SCAN": 1.45, "HSE06": 1.49, "PBEsol": 1.37}, "initial-state_part_in_r²SCAN_eV": 1.33, "final-state_part_in_r²SCAN_eV": 0.12}], "in_r²SCAN": {"bader_charge_without_and_with_the_hole_e": [-1.47, null], "correction_for_the_hole's_images_already_included_eV": 2.05}}, {"line": "O 1s", "atom": "O8", "which_is": "surface O bonded to Si, and to Ga of the species", "atoms_like_it_with_itself": 1, "bond_lengths_ang": {"Si": [1.59], "species Ga": [1.81]}, "height_over_the_clean_face's_outermost_heavy_atom_ang": -0.3, "binding_energy_eV": {"r²SCAN": 536.61, "HSE06": 536.6, "PBEsol": 536.66}, "shifts": [{"from": "the substrate's own line", "eV": {"r²SCAN": -1.36, "HSE06": -1.35, "PBEsol": -1.29}, "initial-state_part_in_r²SCAN_eV": -0.95, "final-state_part_in_r²SCAN_eV": -0.41}], "in_r²SCAN": {"bader_charge_without_and_with_the_hole_e": [-1.49, -0.83], "correction_for_the_hole's_images_already_included_eV": 2.05}}], "agreement_of_the_functionals": {"shifts_whose_sign_they_agree_on": 10, "shifts_whose_sign_they_disagree_on": 0, "other_shifts_within_0.1_eV_of_zero_in_one_or_more": 1, "their_mean_span": "0.13 eV, or 6% of the shifts' mean size"}, "clean_face's_top_atoms'_binding_energies_in_r²SCAN_eV": ["O bonded to H and Si, 0.3 Å deep: 538.52", "O bonded to 2 Si, 1.3 Å deep: 538.13", "O bonded to 2 Si, 1.9 Å deep: 538.04", "O bonded to 2 Si, 2.9 Å deep: 537.98"], "structure": {"about": "In Å, with z along the outward normal. The atoms with lines are numbered, and the rest of the species and the slab's nearest atoms follow.", "cell_ang": [[12.857, 0.0, 0.0], [-2.052, 12.692, 0.0], [0.0, 0.0, 22.0]], "atoms": ["Ga1 0.00 0.00 0.00", "O2 -0.11 1.83 0.21", "C3 2.13 3.69 0.25", "O4 2.04 2.41 0.87", "O5 0.70 2.24 1.34", "C6 0.39 -1.28 1.38", "O7 1.83 -0.05 -1.07", "O8 -1.30 -0.20 -1.25", "H 1.49 3.73 -0.64", "H 3.17 3.78 -0.05", "H 1.87 4.48 0.95", "H -0.48 -1.45 2.00", "H 0.69 -2.23 0.93", "H 1.21 -0.92 2.00", "H 2.18 -0.97 -1.04", "Si -1.57 -0.79 -2.69", "H -1.23 2.86 -0.41", "Si 2.21 0.81 -2.45", "O 0.91 1.69 -2.74", "O 2.45 -0.30 -3.59", "O -1.89 3.41 -0.89", "O -1.10 0.28 -3.83", "O -0.73 -2.17 -2.91", "O -3.12 -1.21 -2.97", "O -0.25 5.05 -2.26", "O 3.50 1.77 -2.28", "O 2.28 5.20 -2.94", "O 4.09 6.20 -1.25", "O 2.38 -3.18 -1.32", "O 4.63 4.15 -2.84", "H 5.01 6.20 -0.95", "Si 3.83 5.55 -2.72", "Si -0.30 1.69 -3.84", "H 3.28 -3.27 -0.96", "Si 0.81 5.81 -3.21", "Si -1.52 4.05 -2.32", "O 4.60 -1.49 -2.73", "Si 3.47 -1.52 -3.88"]}, "run_times": ["the ground state of a slab in VASP, in PBEsol and then r²SCAN and then HSE06, with its answer to a field (123 atoms): 1,601 s on 16 vCPUs (AMD EPYC).", "a core hole of a slab in VASP, in PBEsol and then r²SCAN and then HSE06, 8 runs (123 atoms): 652 to 1,017 s each on 16 vCPUs (Intel Xeon)."]}